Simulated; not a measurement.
{"formula": "SrCoGa5", "space_group": "P4/mmm", "property": "plasma frequency and Fermi velocity", "method": {"name": "r²SCAN", "program": "The DFT code and BoltzTraP2 26.3.1", "known_error": "In our tests on 28 metals, its plasma frequencies missed the measured ones by 13% in the median and were mostly too high, most of all in the magnets Fe and FeSn, at 1.7 and 2.6 times the measured."}, "notes": ["BoltzTraP2 interpolated the bands from 360 irreducible k-points. The sums over the Fermi surface are at 300 K, without spin–orbit coupling. The plasma frequency is Drude's, unscreened. All electrons are taken to have one mean free path λ, which isn't calculated. Correlations that make electrons heavier are left out.", "The remaining notes are on the crystal's structure and ground state.", "r²SCAN puts the magnetic metals Cr, Fe and Co too low in energy beside many of their compounds, so one that has been made can seem unstable, most of all where that element is among its competing phases."], "structure": {"cell": {"a": 4.292, "c": 7.008}, "sites": [["Sr", "1a", 0, 0, 0], ["Co", "1b", 0, 0, 0.5], ["Ga", "1c", 0.5, 0.5, 0], ["Ga", "4i", 0, 0.5, 0.3193]], "relaxed_in": "r²SCAN", "starting_structure": "a calculated one from the Alexandria database"}, "values": {"plasma_frequency_eV": 4.49, "rms_fermi_velocity_1e5_m_per_s": 6.48, "resistivity_times_mean_free_path_1e-16_ohm_m2": 16.7, "lowest_plasma_frequency_eV": 3.52, "highest_plasma_frequency_eV": 4.9, "resistivity_times_mean_free_path_along_best_axis_1e-16_ohm_m2": 14.0, "resistivity_times_mean_free_path_along_worst_axis_1e-16_ohm_m2": 27.5}, "ground_state": {"method": "r²SCAN", "program": "dft", "energy_above_hull_meV_per_atom": 190, "magnetic_order": "none"}, "notes_on_the_results": {"notes": ["The plasma frequency is 4.90 eV in the ab plane and 3.52 along c, with a root mean square of 4.49. On their own k-mesh, these sums have 0.34 states per eV and atom at the Fermi level.", "The resistivity times λ is 14.0 × 10⁻¹⁶ Ω m² in the ab plane and 27.5 along c, with a harmonic mean of 16.7."]}, "run_times": {"this_property": ["r²SCAN single point with band energies, 2 runs (7 atoms, 384 k-points): 25 s (bands at 72 k-points) and 28 s (bands at 160 k-points) on 4 vCPUs (Intel Xeon).", "r²SCAN single point with band energies, 3 runs (7 atoms, 384 k-points): from 8 s to 12 s (both of those: bands at 320 k-points) on 16 vCPUs (Intel Xeon), summing to 28 s.", "BoltzTraP2, band interpolation and Boltzmann transport, 3 runs (7 atoms, 6 bands): from 5 s (72 irreducible k-points) to 6 s (360 irreducible k-points) on 4 vCPUs (AMD EPYC), summing to 16 s.", "Together these used 12 vCPU-minutes."]}}